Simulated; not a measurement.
{"formula": "Ti3NbGa2N2", "space_group": "P3m1", "property": "Bader charges", "method": {"name": "r²SCAN, with Bader's analysis of the density", "program": "our DFT code", "known_error": "In our tests on over 100 crystals, our DFT code's and VASP's mean charges of an element differed by 0.01 e in the median, and by about 0.3 e at most, in perchlorates, where our DFT code's match a calculation with all the electrons."}, "notes": ["Sites are numbered by element in the order of the structure's list, and are given only where an element's atoms differ by 0.05 e or more.", "A Bader charge is not an oxidation state: in a salt it's usually smaller, and in an alloy it also counts how the atoms share the space.", "Our own script averages the atoms' charges, and gives any maximum of the density on a bond between two like atoms of a non-metal or metalloid to those atoms.", "Electrons between the atoms, as in an electride, count as an atom's unless the density has a maximum there."], "values": {"mean_charges_e": {"Ti": 1.46, "Nb": 1.1, "Ga": -0.9, "N": -1.85}, "charges_of_unlike_sites_e": {"Ga1": -0.79, "Ga2": -1.0, "N1": -1.91, "N2": -1.8}, "mean_basin_volumes_Å3": {"Ti": 9.7, "Nb": 14.0, "Ga": 20.1, "N": 11.0}}, "structure": {"cell": {"a": 3.011, "c": 13.424}, "sites": [["Ti", "1a", 0, 0, 0], ["Ti", "1a", 0, 0, 0.3214], ["Ti", "1b", "1/3", "2/3", 0.493], ["Nb", "1b", "1/3", "2/3", 0.8193], ["Ga", "1a", 0, 0, 0.6536], ["Ga", "1b", "1/3", "2/3", 0.1606], ["N", "1c", "2/3", "1/3", 0.4068], ["N", "1c", "2/3", "1/3", 0.9187]], "relaxed_in": "r²SCAN", "starting_structure": "a calculated one from the Open Quantum Materials Database"}, "ground_state": {"method": "r²SCAN", "program": "our DFT code", "energy_above_hull_meV_per_atom": 63, "magnetic_order": "none"}, "run_times": {"this_property": ["Our DFT code, r²SCAN single point with Bader charges (8 atoms, 972 k-points): 23 s on 4 vCPUs (AMD EPYC)."]}}